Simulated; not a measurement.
{"formula": "Ca5AuSi2", "space_group": "I4/mcm", "property": "electric field gradients and quadrupole couplings", "method": {"name": "r²SCAN", "program": "dft", "known_error": "These runs use's own PAW data, which differ from the ground state's."}, "notes": ["The gradients are for atoms at rest. Vzz is the tensor's principal value of largest size. A coupling is the size of eQVzz/h, for the isotope's tabulated quadrupole moment Q (Stone, IAEA, INDC(NDS)-0833, 2021). A site's number counts its element's sites in the structure's order.", "Spin–orbit coupling is left out, which can move the gradients at and beside Au. In our tests it moved some heavy elements' by next to nothing, and Bi's in Bi₂Se₃ by over half."], "caution": "Some of these results are doubtful; see the notes after them.", "structure": {"cell": {"a": 7.614, "c": 15.046}, "sites": [["Ca", "4c", 0, 0, 0], ["Ca", "16l", 0.1765, 0.6765, 0.1412], ["Au", "4a", 0, 0, 0.25], ["Si", "8h", 0.388, 0.888, 0]], "relaxed_in": "r²SCAN", "starting_structure": "a calculated one from the Alexandria database"}, "values": {"sites": {"Ca1": {"Vzz_1e21_V_per_m2": 4.91, "asymmetry": 0.0, "isotope": "43Ca", "quadrupole_coupling_size_MHz": 4.84, "highest_NQR_line_MHz": 1.04}, "Ca2": {"Vzz_1e21_V_per_m2": -0.92, "asymmetry": 0.91, "isotope": "43Ca", "quadrupole_coupling_size_MHz": 0.906, "highest_NQR_line_MHz": 0.177}, "Au": {"Vzz_1e21_V_per_m2": -7.28, "asymmetry": 0.0, "Vzz_axis": "along c", "isotope": "197Au", "quadrupole_coupling_size_MHz": 96.3, "highest_NQR_line_MHz": 48.2}, "Si": {"Vzz_1e21_V_per_m2": -2.61, "asymmetry": 0.7}}}, "ground_state": {"method": "r²SCAN", "program": "dft", "energy_above_hull_meV_per_atom": 31, "magnetic_order": "none"}, "notes_on_the_results": {"notes": ["By Löwdin's projections in the DFT code, Au's d orbitals hold 9.71 electrons, and dxy + dx²−y² − (dxz + dyz)/2 − dz² is 0.00, with z along the axis of Vzz. These counts move charge from anions to cations, so they compare only between sites with like neighbours, and to about 0.03 electron. A positive imbalance makes Vzz more positive, but uneven p orbitals, which aren't counted, often outweigh it.", "The gradient at Au is less sure than the known error says. Those of linear gold(I) were 11 to 38% too small, and those of square-planar gold(III) up to 1.9 mm/s off, most of all where the measured one is near zero.", "At Ca1, Ca2 and Si, a coarser mesh of k-points may change the gradient by up to a quarter, or by 0.04 × 10²¹ V/m² where it is small.", "Where the asymmetry is near 1, Vzz's sign and axis say little."]}, "run_times": {"this_property": ["r²SCAN single point with electric field gradients (16 atoms, 432 k-points): 74 s on 4 vCPUs (Intel Xeon).", "r²SCAN single point with electric field gradients on a coarser k-mesh as a check (16 atoms, 200 k-points): 54 s on 4 vCPUs (Intel Xeon).", "r²SCAN single point (16 atoms, 200 k-points): 41 s on 4 vCPUs (AMD EPYC).", "Together these used 11 vCPU-minutes."]}}